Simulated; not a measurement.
{"title": "A matched pair for the selective deposition of HfO₂: HfCp(NMe₂)₃, with SiPh(OMe)₃ as the inhibitor, on Cu(111) and on HfO₂", "precursor": "HfCp(NMe₂)₃ [(cyclopentadienyl)tris(dimethylamido)hafnium]", "inhibitor": "SiPh(OMe)₃ [trimethoxy(phenyl)silane]", "co-reactant": "H₂O [water]", "series": ["Selective deposition: HfCp(NMe₂)₃ [(cyclopentadienyl)tris(dimethylamido)hafnium], after each inhibitor, on two surfaces. The first is bare Cu(111), and the second is amorphous HfO₂ with 6.7 OH per nm²"], "method": "Plane-wave PAW DFT, on periodic slabs. Learned potentials quenched any glass and proposed the poses and paths, and r²SCAN+rVV10 refined the lowest, so it gives the structures, bond lengths and charges. The other functionals' energies are single points on those structures, with hybrids only where the slab has a gap. A lower pose or path may exist, and only a few sorts of first reaction were searched. On a layer those were up to three sorts at what is left of the surface, and one attack on the inhibitor.", "known_errors": "Such calculations failed our test of whether they predict a measured selectivity. A kinetic rule, which we fixed beforehand, turned their energies into a call of growth on one surface, on the other, or with no selectivity. It was right for 22 of 50 published cases (44%), where always saying “no selectivity” is right for 25. Of the 25 selective cases it got 6 and had 3 backwards, and it called 9 of the other 25 selective. Where all the functionals agreed it was right for 19 of 38. On 24 further cases it got 11, as does that same guess. This tests the slabs, the energies and that rule together, and says nothing of any one energy's accuracy. The simpler comparisons of rates that are given here weren't tested themselves, and neither they nor the methods' agreement should be read as a forecast of whether or where a film grows. Each surface is one small, ideal patch, which is taken to stay as it is. A rate is that of the most reactive site that was found, however scarce, so a face with few such sites can seem as reactive as one with many. Steps, grain boundaries, dirt, later reactions, the precursor's decomposition in the gas and the growth of nuclei are left out, so a ratio of first steps' rates isn't a film's selectivity. This method's transition states missed our check against measurements: r²SCAN+rVV10 put 18 of 19, mostly of small molecules on silicon and metals, lower against the gas than experiments do, and was off by 0.38 eV on average (76% of their mean size, or 3.7 decades in a rate at 250 °C), and rev-vdW-DF2 by 0.30 eV (59%). A second check judged r²SCAN+rVV10's mean errors by pass marks that we fixed beforehand. Its measurements are mostly of small molecules, and its desorptions mostly of weakly bound ones, near 200 K. The 55 free-energy barriers to desorption from metals were 22% off, mostly too high, which passes, but is no better than guessing one value for all (rev-vdW-DF2 was 30% off, mostly too low, and misses). Without Au and Ag r²SCAN+rVV10's error is 32%, which would miss. The 31 on bare oxides and graphite were 18% off, which passes (rev-vdW-DF2 was 29% off, and misses). The 20 prefactors of desorption were 1.5 decades off, mostly too high, which only just passes, but is no better than guessing one value for all. The 16 free-energy barriers to a first reaction on metals were 26% off, mostly too low, which misses (rev-vdW-DF2 was 26% off, mostly too low, and misses). The 14 free-energy barriers to a layer's decomposition on metals were 51% off, mostly too high, which misses, and is no better than guessing one value for all (rev-vdW-DF2 was 50% off, and misses). The worst was four times too high, in a perfect layer that left its fragments no free site, and 3 more layers gave no value. The 10 chances that a precursor reacts at a collision were 4.2 decades off, too high in 8, which misses, and is no better than guessing one value for all (rev-vdW-DF2 was 4.0 decades off, too high in 8, and misses). About half of those references are our estimates from the dose that saturates a face, whereas the calculation is for its best site. The 12 chances that H₂ or CH₄ reacts at a collision with a metal were 1.6 decades off, too high in 12, which passes (rev-vdW-DF2 was 1.0 decades off, too high in 10, and passes). The 43 full layers' densities were 27% off, which misses. On metals the outcome was right for 42 of 43 molecules that react on heating, and 18 of 27 that leave whole, which misses. Another 5 of its slowest cases hadn't ended. No rate was checked for a precursor of Mo, Ru or Hf, on a native oxide, or for any precursor on a layer.", "definitions": "Energies are electronic ones, in eV, with no zero-point term. A binding energy, a top and a reaction energy count from the surface and the molecule apart, and are negative where they lie lower. A reaction's top is its highest saddle, or what stands in for one, and its products may lie higher still. Its barrier is that top above the whole molecule's bound state, as it's given. No barrier was searched between that state and the gas or a path's start, so the desorption barrier is taken as the binding's size. A reaction's values are those of the site where its path was followed, and its product may lie lower at another. A table of the fastest reaction's rates takes each method's own fastest at each temperature. Where an earlier saddle is given, though, it does lie between the gas and the bound state, and the top is the highest after it. But on a layer each reaction's way in from the gas was followed too, and gives the top where it's the harder step. A layer's loss counts from the intact layer, with any co-reactant apart. It's that of one of the better-held molecules, so a weaker one may go sooner, and the last ones later. A method that has no value for it is given r²SCAN+rVV10's in the fates. Those and the uptakes are a freshly dosed layer's, before any co-reactant. A star marks what is bound to the surface, and ·H a molecule or ligand that has taken up a hydrogen.", "rates": {"about": "Rates are by transition-state theory, from each named method's energies on r²SCAN+rVV10's structures, with a value for each temperature. The spread is the range of the methods' logarithms. rev-vdW-DF2 and optB88-vdW are close kin, so their agreement shows little. Gases are ideal, with their translation, rigid rotation, symmetry number and spin. Calculated vibrations are r²SCAN+rVV10's harmonic ones, of the whole molecule and of the surface's light atoms that it engages. A small imaginary one counts as real, and any under 50 cm⁻¹ is raised to that. Estimated vibrations come from a rule of ours, which turns a gas's rigid motions into soft vibrations and is fitted to calculated ones, so their prefactors are only typical ones. On 919 calculated states, most of them outside that fit, it misses the free energy's thermal part by 12% on average (about 13-fold in a rate at 280 °C), and by far more with bulky ligands, so it's shifted to match a like calculated state where there is one. For a bulky precursor that is bonded or reacting on an insulator's layer, that shift instead comes from fits of ours to how tightly its structure is held, made on about 4,000 calculated states. With each face left out in turn, they miss those states' thermal part by 5% on average (about threefold in a rate at 250 °C). They're less sure in the most crowded states, and at a top that is no saddle. Every site is taken to cover 0.2 nm², to match the calculated one, to ignore its neighbours and to trap each molecule that strikes it while it's empty. Desorption follows from that by detailed balance. Where an earlier saddle lies between the gas and the bound molecule, desorption has to cross that too. “At once” marks a constant over kT/h, about 10¹³ s⁻¹, where this theory fails and no spread is given. A reaction's rate is how fast an unreacted site is converted for good, if that were its only reaction. A product can fall back until its by-product leaves, or until a further step uses it up, which is assumed to take a second. Only the time that a site spends unreacted is counted, so a rate can exceed that step's. A layer's group that leaves as a molecule counts as lost only once it's in the gas. An H atom that splits off an arriving molecule on a metal is assumed not to return. The rate includes the wait for a molecule, so it can't exceed the collisions, and methods that all reach that limit may still differ on the barrier. Tunnelling, other conformers and a weakly bound molecule's free gliding are left out, so the spread isn't the whole error. These are single steps on an ideal face, and not rates of growth.", "celsius": [150, 250, 350], "pressures_Pa": {"precursor": 10, "inhibitor": 100, "co-reactant": 100}}, "surfaces": {"Cu(111)": {"is": "bare Cu(111)", "work_function_eV": {"r²SCAN+rVV10": 4.93}}, "HfO₂": {"is": "amorphous HfO₂ with 6.7 OH per nm²", "note": "This is one patch of 1.2 nm² of one glass, whose sites differ from each other and from other patches'.", "slab's_band_edges_from_the_vacuum_eV": {"r²SCAN+rVV10": {"highest_filled": -5.69, "lowest_empty": -1.4}, "HSE06-D3(BJ)": {"highest_filled": -6.39, "lowest_empty": -1.07}}}}, "precursor_on_the_clean_surfaces": {"Cu(111)": {"cell": "0.88 nm², 64 atoms before the gas, 4×4 k-points and 510 eV", "doubts": ["Some of these results are doubtful; see the notes after them."], "whole_molecule": {"held_by": "3 bonds between its N and the face's Cu and 3 bonds between its Hf and the face's Cu", "shortest_distances_Å": {"its N to the face's Cu": 2.24, "its Hf to the face's Cu": 3.09}, "its_most_stretched_bond": "Hf–N, by 4%", "bader_charge_of_the_bound_molecule_e": 0.0, "binding_energy_eV": {"r²SCAN+rVV10": -1.37, "rev-vdW-DF2": -0.8, "optB88-vdW": -1.01, "spread": "0.57 eV (42%)"}, "vibrations": "calculated", "desorption": {"log10_prefactor_per_second_at_250_C": 21.4, "log10_rate_constant_per_second": {"r²SCAN+rVV10": [5.9, 8.9, 10.8], "rev-vdW-DF2": [12.6, "at once", "at once"], "optB88-vdW": [10.1, 12.3, "at once"], "spread": [6.7, null, null]}}}, "fastest_reaction_by_r²SCAN+rVV10_at_250_C": {"equation": "HfCp(NMe₂)₃ → C₁₁H₂₂HfN₃* + H*, by C–H scission", "doubts": ["Some of these results are doubtful; see the notes after them."], "sort": "scission of one of its C–H bonds", "lengths_at_its_top_Å": {"C–H, parting": 1.83}, "bader_charge_of_the_gas's_atoms_at_its_end_e": 0.03, "reaction_energy_eV": {"r²SCAN+rVV10": -0.87, "rev-vdW-DF2": -0.5, "optB88-vdW": -0.7, "spread": "0.37 eV (43%)"}, "vibrations": "calculated", "log10_prefactor_per_second_at_250_C": 15.0, "notes_on_the_results": {"doubts": ["By r²SCAN+rVV10 at 250 °C its H could return within a second, so its rate holds only if that H is carried off."]}}, "other_reactions": [{"equation": "HfCp(NMe₂)₃ → Hf(C₅H₅)(NMe₂)₂* + NMe₂*", "doubts": ["Some of these results are doubtful; see the notes after them."], "r²SCAN+rVV10": {"reaction_energy_eV": -1.3}, "notes_on_the_results": {"doubts": ["At 250 °C its product mostly falls back.", "On its path the molecule comes near its periodic image, so the values include that contact."]}}, {"equation": "HfCp(NMe₂)₃ → Hf(NMe₂)₃* + C₅H₅*", "doubts": ["Some of these results are doubtful; see the notes after them."], "r²SCAN+rVV10": {"reaction_energy_eV": -1.75}, "notes_on_the_results": {"doubts": ["Another proposed path, which might be lower, came to nothing in DFT.", "On its path the molecule comes near its periodic image, so the values include that contact.", "Its reaction energy is that of a lower form of the product, to which no way was calculated."]}}], "notes_on_the_results": {"doubts": ["The bound molecule comes within 2.3 Å of its periodic image, so its energy includes that contact."]}}, "HfO₂": {"cell": "1.19 nm², 105 atoms before the gas, 1×1 k-points and 540 eV", "doubts": ["Some of these results are doubtful; see the notes after them."], "whole_molecule": {"held_by": "1 bond between its Hf and the face's O, 1 bond between its N and the face's Hf and 1 hydrogen bond between its N and the face's H", "shortest_distances_Å": {"its Hf to the face's O": 2.12, "its N to the face's Hf": 2.43, "its N to the face's H": 1.7}, "its_most_stretched_bond": "Hf–N, by 14%", "bader_charge_of_the_bound_molecule_e": 0.07, "binding_energy_eV": {"r²SCAN+rVV10": -1.75, "rev-vdW-DF2": -1.42, "optB88-vdW": -1.76, "HSE06-D3(BJ)": -1.78, "ωB97M-V": -1.88, "spread": "0.46 eV (26%)"}, "vibrations": "calculated"}, "fastest_reaction_by_r²SCAN+rVV10_at_250_C": {"equation": "O–H* + HfCp(NMe₂)₃ → O–Hf(C₅H₅)(NMe₂)₂* + HNMe₂", "doubts": ["Some of these results are doubtful; see the notes after them."], "sort": "exchange of its NMe₂ with the face's O–H", "lengths_at_its_top_Å": {"O–H, parting": 1.12, "H–N, forming": 1.45, "Hf–O, forming": 2.11}, "reaction_energy_with_the_by_product_in_the_gas_eV": {"r²SCAN+rVV10": -1.68, "rev-vdW-DF2": -1.4, "optB88-vdW": -1.63, "HSE06-D3(BJ)": -1.87, "ωB97M-V": -1.83, "spread": "0.47 eV (28%)"}, "the_same_with_the_product_settled_to_a_lower_form_which_the_rates_do_not_use_eV": {"r²SCAN+rVV10": -1.89, "rev-vdW-DF2": -1.62, "optB88-vdW": -1.85, "HSE06-D3(BJ)": -2.09, "ωB97M-V": -2.02, "spread": "0.47 eV (25%)"}, "desorption_barrier_of_the_by_product_eV": {"r²SCAN+rVV10": 0.79, "rev-vdW-DF2": 0.63, "optB88-vdW": 0.79, "HSE06-D3(BJ)": 0.6, "ωB97M-V": 0.87, "spread": "0.27 eV (34%)"}, "vibrations": "calculated", "log10_prefactor_per_second_at_250_C": 12.5, "notes_on_the_results": {"doubts": ["Another proposed path, which might be lower, came to nothing in DFT."]}}, "other_reactions": [{"equation": "HfCp(NMe₂)₃ → Hf(C₅H₅)(NMe₂)₂* + NMe₂*", "doubts": ["Some of these results are doubtful; see the notes after them."], "r²SCAN+rVV10": {"reaction_energy_eV": -1.46}, "notes_on_the_results": {"doubts": ["No barrier was found.", "At 250 °C its product mostly falls back.", "Its path starts from a shallow minimum 1.08 eV above the bound molecule in r²SCAN+rVV10, so a molecule that has settled needs at least that much.", "On its path the molecule comes near its periodic image, so the values include that contact.", "Its reaction energy is that of a lower form of the product, to which no way was calculated."]}}, {"equation": "O–H* + HfCp(NMe₂)₃ → O–Hf(NMe₂)₃* + CpH", "doubts": ["Some of these results are doubtful; see the notes after them."], "r²SCAN+rVV10": {"reaction_energy_with_the_by_product_in_the_gas_eV": -0.36, "the_same_with_the_product_settled_to_a_lower_form_which_the_rates_do_not_use_eV": -1.19}, "notes_on_the_results": {"doubts": ["On its path the molecule comes near its periodic image, so the values include that contact."]}}], "notes_on_the_results": {"doubts": ["The face has rearranged under the bound molecule, in that 1 of its Hf–O bonds parted. The binding includes that, and no barrier to it was searched for."]}}}, "inhibitor_on_the_clean_surfaces": {"Cu(111)": {"whole_molecule": {"held_by": "3 bonds between its C and the face's Cu", "shortest_distances_Å": {"its C to the face's Cu": 2.2}, "bader_charge_of_the_bound_molecule_e": -0.25, "binding_energy_eV": {"r²SCAN+rVV10": -1.53, "rev-vdW-DF2": -0.85, "optB88-vdW": -0.89, "spread": "0.68 eV (44%)"}, "vibrations": "calculated", "desorption": {"log10_prefactor_per_second_at_250_C": 19.3, "log10_rate_constant_per_second": {"r²SCAN+rVV10": [1.6, 5.0, 7.3], "rev-vdW-DF2": [9.7, 11.5, 12.8], "optB88-vdW": [9.2, 11.2, 12.4], "spread": [8.1, 6.5, 5.5]}}}, "fastest_reaction_by_r²SCAN+rVV10_at_250_C": {"equation": "SiPh(OMe)₃ → C₉H₁₃O₃Si* + H*, by C–H scission", "doubts": ["Some of these results are doubtful; see the notes after them."], "sort": "scission of one of its C–H bonds", "lengths_at_its_top_Å": {"C–H, parting": 1.68}, "bader_charge_of_the_gas's_atoms_at_its_end_e": -0.68, "reaction_energy_eV": {"r²SCAN+rVV10": -0.81, "rev-vdW-DF2": -0.14, "optB88-vdW": -0.25, "spread": "0.67 eV (83%)"}, "vibrations": "calculated", "log10_prefactor_per_second_at_250_C": 13.0, "notes_on_the_results": {"doubts": ["By r²SCAN+rVV10 at 250 °C its H could return within a second, so its rate holds only if that H is carried off."]}}, "other_reactions": [{"equation": "SiPh(OMe)₃ → SiPh(OMe)₂* + OMe*", "r²SCAN+rVV10": {"reaction_energy_eV": -0.8}, "notes_on_the_results": {"doubts": ["At 250 °C its product mostly falls back."]}}]}, "HfO₂": {"cell": "1.19 nm², 105 atoms before the gas, 1×1 k-points and 540 eV", "doubts": ["Some of these results are doubtful; see the notes after them."], "whole_molecule": {"held_by": "1 bond between its Si and the face's O, 1 bond between its O and the face's Hf and 1 hydrogen bond between its O and the face's H", "shortest_distances_Å": {"its Si to the face's O": 1.68, "its O to the face's Hf": 2.15, "its O to the face's H": 1.65}, "its_most_stretched_bond": "Si–O, by 17%", "bader_charge_of_the_bound_molecule_e": 0.08, "binding_energy_eV": {"r²SCAN+rVV10": -1.69, "rev-vdW-DF2": -1.35, "optB88-vdW": -1.63, "HSE06-D3(BJ)": -1.85, "ωB97M-V": -1.68, "spread": "0.50 eV (30%)"}, "vibrations": "calculated"}, "fastest_reaction_by_r²SCAN+rVV10_at_250_C": {"equation": "O–H* + SiPh(OMe)₃ → O–SiPh(OMe)₂* + MeOH", "doubts": ["Some of these results are doubtful; see the notes after them."], "sort": "exchange of its OMe with the face's O–H", "lengths_at_its_top_Å": {"O–H, parting": 1.21, "Si–O, parting": 1.86, "H–O, forming": 1.21, "Si–O, forming": 1.69}, "reaction_energy_with_the_by_product_in_the_gas_eV": {"r²SCAN+rVV10": -0.68, "rev-vdW-DF2": -0.49, "optB88-vdW": -0.74, "ωB97M-V": -0.73}, "desorption_barrier_of_the_by_product_eV": {"r²SCAN+rVV10": 0.66, "rev-vdW-DF2": 0.57, "optB88-vdW": 0.67, "HSE06-D3(BJ)": 0.62, "ωB97M-V": 0.65, "spread": "0.10 eV (15%)"}, "vibrations": "calculated", "log10_prefactor_per_second_at_250_C": 13.1, "notes_on_the_results": {"doubts": ["One of its bonds parts where no saddle was located, so its saddle is that of another stage."]}}, "other_reactions": [{"equation": "SiPh(OMe)₃ → SiPh(OMe)₂* + OMe*", "doubts": ["Some of these results are doubtful; see the notes after them."], "r²SCAN+rVV10": {"reaction_energy_eV": -1.69}, "notes_on_the_results": {"doubts": ["At 250 °C its product mostly falls back.", "Its path starts from a form in which a proton has moved. The bound molecule lies behind that too, so it counts in the rate from the gas, but not in the barrier from there. Another way might be lower."]}}], "notes_on_the_results": {"doubts": ["One of the face's protons moved to, or well towards, another atom under the bound molecule. The binding includes that, and no barrier to it was searched for."]}}}, "inhibitor_layers": {"Cu(111)": {"form": "a layer of SiC₉H₁₃O₃ from SiPh(OMe)₃, held by C–Cu and O–Cu bonds (SiPh(OMe)₃ → SiC₉H₁₃O₃* + ½ H₂)", "molecules_in_the_cell": 3, "molecules_per_nm2": 2.0, "height_Å": 6.5, "bonds_to_the_face": {"C–Cu": {"for_each_molecule": 2.0, "mean_Å": 2.15}, "O–Cu": {"for_each_molecule": 0.7, "mean_Å": 2.14}}, "share_of_the_face_hidden_from_above": 0.99, "widest_opening_from_above_Å": 0.5, "widest_opening_with_one_missing_Å": 3.1, "energy_of_adding_the_first_eV": {"r²SCAN+rVV10": -0.49, "rev-vdW-DF2": 0.03, "optB88-vdW": -0.14, "spread": "0.52 eV (106%)"}, "notes_on_the_results": {"doubts": ["By r²SCAN+rVV10 this form wouldn't be taken up in 100 s at 100 Pa and then stay for a second, between 100 and 300 °C, so the layer may not form.", "At 200 °C, with the inhibitor at 100 Pa and what it gives off at 0.1 Pa, this layer's free energy is about 1.2 eV a cell above that of the clean face, by r²SCAN+rVV10 and a lone molecule's thermal terms. So it would fill only with more of the inhibitor, or less of that gas."]}}, "HfO₂": {"form": "a layer of SiC₈H₁₁O₂ from SiPh(OMe)₃, held by Si–O and O–Hf bonds, in place of some of the face's H (SiPh(OMe)₃ + H* → SiC₈H₁₁O₂* + CH₄O)", "doubts": ["Some of these results are doubtful; see the notes after them."], "molecules_in_the_cell": 3, "molecules_per_nm2": 2.5, "height_Å": 5.6, "bonds_to_the_face": {"Si–O": {"for_each_molecule": 1.0, "mean_Å": 1.6}, "O–Hf": {"for_each_molecule": 0.7, "mean_Å": 2.44}}, "hydrogen_bonds": {"the face's O–H to its O": {"for_each_molecule": 0.3, "mean_Å": 1.89}}, "share_of_the_face_hidden_from_above": 0.97, "widest_opening_from_above_Å": 0.8, "widest_opening_with_one_missing_Å": 4.8, "face's_protons_left_in_the_cell": {"O–H": 5}, "energy_of_adding_the_first_eV": {"r²SCAN+rVV10": -1.24, "rev-vdW-DF2": -1.01, "optB88-vdW": -1.28, "HSE06-D3(BJ)": -1.45, "ωB97M-V": -1.36, "spread": "0.44 eV (35%)"}, "loss_by_heat": {"equation": "C₈H₁₁O₃Si* + H* → C₈H₁₂O₃Si", "doubts": ["Some of these results are doubtful; see the notes after them."], "reaction_energy_with_the_by_product_in_the_gas_eV": {"r²SCAN+rVV10": 2.2, "rev-vdW-DF2": 1.86, "optB88-vdW": 2.36, "HSE06-D3(BJ)": 2.23, "ωB97M-V": 2.38, "spread": "0.52 eV (24%)"}, "vibrations": "calculated and estimated", "log10_rate_per_molecule_per_second": {"r²SCAN+rVV10": [-3.3, 1.2, 3.3], "rev-vdW-DF2": [0.1, 2.7, 4.4], "optB88-vdW": [-5.2, 0.0, 3.4], "HSE06-D3(BJ)": [-3.6, 1.2, 4.0], "ωB97M-V": [-5.5, -0.3, 2.8], "spread": [5.6, 3.0, 1.6]}, "notes_on_the_results": {"doubts": ["Its top has no imaginary vibration among the atoms that were moved, so it's very flat, or needs more of the face to move.", "The layer is crowded, in that its weakest molecule gains 0.6 eV less than a lone one in r²SCAN+rVV10. Any one molecule's loss can relieve that, so a fast loss may only thin the layer."]}}, "loss_by_H₂O": {"equation": "C₈H₁₁O₃Si* + H₂O → C₈H₁₂O₃Si + OH*", "doubts": ["Where a top has no imaginary vibration, its softest one is taken as the reaction's.", "Some of these results are doubtful; see the notes after them."], "reaction_energy_with_the_by_product_in_the_gas_eV": {"r²SCAN+rVV10": 1.08, "rev-vdW-DF2": 0.81, "optB88-vdW": 1.2, "HSE06-D3(BJ)": 1.16, "ωB97M-V": 1.26, "spread": "0.45 eV (42%)"}, "vibrations": "calculated", "log10_rate_per_molecule_per_second": {"r²SCAN+rVV10": [-2.6, -1.9, -1.5], "rev-vdW-DF2": [-4.4, -3.4, -2.7], "optB88-vdW": [-4.0, -3.1, -2.5], "HSE06-D3(BJ)": [-5.2, -4.0, -3.2], "ωB97M-V": [-4.3, -3.3, -2.6], "spread": [2.6, 2.1, 1.7]}, "notes_on_the_results": {"doubts": ["A stretch of its way has no located saddle, and a higher one may lie there.", "Its top has no imaginary vibration among the atoms that were moved, so it's very flat, or needs more of the face to move.", "The layer is crowded, in that its weakest molecule gains 0.6 eV less than a lone one in r²SCAN+rVV10. Any one molecule's loss can relieve that, so a fast loss may only thin the layer."]}}, "notes_on_the_results": {"doubts": ["Its first molecule's energy is -1.24 eV in r²SCAN+rVV10, where the separate calculation of its reactions on the clean face gave -0.68, at another site or in another pose or cell."]}}}, "precursor_on_a_full_layer": {"Cu(111)": "It wasn't calculated, since this layer isn't shown to stay at any of these temperatures, by any of the methods.", "HfO₂": {"note": "These take the layer as given, though r²SCAN+rVV10 doesn't show it to stay at 250 or 350 °C.", "cell": "1.19 nm², with 168 atoms in the slab and its layer, 1×1 k-points and a cutoff of 540 eV", "not_searched": ["The clean face's reaction O–H* + HfCp(NMe₂)₃ → O–Hf(NMe₂)₃* + CpH wasn't searched here.", "The clean face's reaction HfCp(NMe₂)₃ → Hf(C₅H₅)(NMe₂)₂* + NMe₂* wasn't searched here."], "whole_molecule": {"held_by": "no bond or hydrogen bond, going by distances", "shortest_distances_Å": {"its H to an inhibitor's O": 2.28}, "height_of_its_Hf_above_the_undisturbed_layer's_highest_heavy_atom_Å": 1.8, "bader_charge_of_the_bound_molecule_e": 0.01, "binding_energy_eV": {"r²SCAN+rVV10": -0.79, "rev-vdW-DF2": -0.72, "optB88-vdW": -1.06, "HSE06-D3(BJ)": -0.84, "ωB97M-V": -0.91, "spread": "0.34 eV (43%)"}, "vibrations": "estimated", "desorption": {"log10_prefactor_per_second_at_250_C": 19.1, "log10_rate_constant_per_second": {"r²SCAN+rVV10": [11.0, 12.6, "at once"], "rev-vdW-DF2": [11.8, "at once", "at once"], "optB88-vdW": [7.8, 9.9, 11.4], "HSE06-D3(BJ)": [10.4, 12.1, "at once"], "ωB97M-V": [9.6, 11.4, 12.6], "spread": [4.0, null, null]}}}}}, "precursor_on_a_layer_with_one_molecule_missing": {"Cu(111)": "It wasn't calculated, since this layer isn't shown to stay at any of these temperatures, by any of the methods.", "HfO₂": {"note": "These take the layer as given, though r²SCAN+rVV10 doesn't show it to stay at 250 or 350 °C.", "cell": "1.19 nm², with 147 atoms in the slab and its layer, 1×1 k-points and a cutoff of 540 eV", "not_searched": ["The clean face's reaction O–H* + HfCp(NMe₂)₃ → O–Hf(NMe₂)₃* + CpH wasn't searched here.", "The clean face's reaction HfCp(NMe₂)₃ → Hf(C₅H₅)(NMe₂)₂* + NMe₂* wasn't searched here."], "whole_molecule": {"held_by": "no bond or hydrogen bond, going by distances", "shortest_distances_Å": {"its Hf to an inhibitor's H": 3.24}, "height_of_its_Hf_above_the_undisturbed_layer's_highest_heavy_atom_Å": 0.1, "bader_charge_of_the_bound_molecule_e": 0.02, "binding_energy_eV": {"r²SCAN+rVV10": -1.1, "rev-vdW-DF2": -0.95, "optB88-vdW": -1.39, "HSE06-D3(BJ)": -1.15, "ωB97M-V": -1.26, "spread": "0.44 eV (40%)"}, "vibrations": "estimated", "desorption": {"log10_prefactor_per_second_at_250_C": 19.1, "log10_rate_constant_per_second": {"r²SCAN+rVV10": [7.4, 9.6, 11.1], "rev-vdW-DF2": [9.1, 11.0, 12.3], "optB88-vdW": [3.9, 6.8, 8.8], "HSE06-D3(BJ)": [6.7, 9.1, 10.7], "ωB97M-V": [5.4, 8.1, 9.8], "spread": [5.2, 3.5]}}}, "other_reactions": [{"equation": "O–[C₈H₁₁O₂Si]* + HfCp(NMe₂)₃ → O–Hf(C₅H₅)(NMe₂)₂* + [C₈H₁₁O₂Si]NMe₂*, where the inhibitor's group is in square brackets", "doubts": ["Some of these results are doubtful; see the notes after them."], "r²SCAN+rVV10": {"reaction_energy_eV": 0.73}, "notes_on_the_results": {"doubts": ["At 250 °C its product mostly falls back.", "Its saddle wasn't followed down to the reactants and the products.", "The search met a form of the layer that lies 0.17 eV below the one that it was given, and its energies count from that.", "Other bonds changed too, or an inhibitor was pushed up, and the energies include that."]}}], "notes_on_the_results": {"doubts": ["The search met a form of the layer that lies 0.17 eV below the one that it was given, and its energies count from that."]}}}, "comparison": {"about": "These are calculated steps on ideal slabs, and no forecast of whether or where a film grows, even where the methods agree. A rule that we built on such steps called 22 of 50 published cases of selective deposition rightly (44%), where always saying “no selectivity” gets 25. What follows comes from the same states as the rates above. The precursor's uptake is how often an empty site gains it for at least a second. Where the bound molecule stays that long, every collision is assumed to count, less any that a calculated saddle before that state turns back. Otherwise it's the collisions times the chance of its likeliest reaction that leaves its central atom there. It has a range where a product can fall back or carry that atom off, or where the whole molecule, if it ignored its neighbours, would fill most sites but leaves within a second, as the further step that uses that state up takes a second or no time. Where r²SCAN+rVV10 has a by-product leave within that second, its calculated exit is the further step, and gives no range. By our own criterion the inhibitor stays where a lone molecule takes the layer's form within 100 s at 100 Pa, and then can't return to the gas within a second. A form that loses an H to a metal, or an acidic one to a bare metallic nitride's N or a metal's adsorbed O (whose hop to the metal is assumed), stays instead unless it's over 0.2 eV uphill in free energy, with that H adsorbed or gone as H₂ at 0.1 Pa, and always where we lack the H's energy. The layer is then taken to be complete, unless heat removes one of its molecules, or takes one over the top of a scission on a metal (other than a β hydrogen's), within a second, which may only thin it, and the precursor then has no rate. Nor has it where a form that wouldn't last crosses such a top, or loses one of two fragments other than H, sooner than it returns to the gas. Otherwise, where no form stays the surface is taken to be clean, though a few molecules may still break there, and where only another form does, whose layer wasn't calculated, the precursor has no rate. A layer is full by our own cut-off on what a further molecule gains, and a missing molecule's site is as it was before the inhibitor came. Further bonds, cross-links and reactions of a molecule's leftover ligands are left out, and only a few sorts of loss were searched. A form that has given off a by-product is assumed not to return, though on a hydroxylated oxide it might, by taking a neighbouring OH's proton.", "the_inhibitor's_fate": {"Cu(111)": {"r²SCAN+rVV10": ["doesn't stay", "doesn't stay", "doesn't stay"], "rev-vdW-DF2": ["doesn't stay", "doesn't stay", "doesn't stay"], "optB88-vdW": ["doesn't stay", "doesn't stay", "doesn't stay"]}, "HfO₂": {"r²SCAN+rVV10": ["stays", "thins or decomposes", "thins or decomposes"], "rev-vdW-DF2": ["thins or decomposes", "thins or decomposes", "thins or decomposes"], "optB88-vdW": ["stays", "stays", "thins or decomposes"], "HSE06-D3(BJ)": ["stays", "thins or decomposes", "thins or decomposes"], "ωB97M-V": ["stays", "stays", "thins or decomposes"]}}, "log10_of_the_precursor's_uptake_on_Cu(111)_over_that_on_HfO₂": {"without the inhibitor": {"r²SCAN+rVV10": [0.0, -0.1, -0.8], "rev-vdW-DF2": [-1.6, -2.5, -2.8], "optB88-vdW": [-0.1, -0.8, -1.6], "spread": [1.6, 2.4, 2.0]}}, "at_250_C": {"the inhibitor": "By r²SCAN+rVV10, on Cu(111) the inhibitor doesn't stay, and on HfO₂ it thins or decomposes. On HfO₂ heat removes a better-held molecule of the layer in very roughly 10^-1 s (C₈H₁₁O₃Si* + H* → C₈H₁₂O₃Si, +2.2 eV), which may only thin it, as it's crowded. What that leaves can differ from the calculated gap. On HfO₂ H₂O removes a better-held molecule of the layer in very roughly 10^2 s (C₈H₁₁O₃Si* + H₂O → C₈H₁₂O₃Si + OH*, +1.1 eV), which may only thin it, as it's crowded. What that leaves can differ from the calculated gap. By optB88-vdW and ωB97M-V, on HfO₂ it stays.", "without the inhibitor": "By r²SCAN+rVV10, on Cu(111) the precursor is taken up by reacting (HfCp(NMe₂)₃ → C₁₁H₂₂HfN₃* + H*, by C–H scission), at about 10^4 s⁻¹. On Cu(111) that holds only if the H that it loses doesn't return, which is unlikely unless it reacts further, as the step is uphill in free energy even with that H gone as H₂. On HfO₂ the precursor is taken up by reacting (O–H* + HfCp(NMe₂)₃ → O–Hf(C₅H₅)(NMe₂)₂* + HNMe₂), at about 10^4 s⁻¹. Its calculated uptake is within tenfold on the two by r²SCAN+rVV10 and optB88-vdW, but at least tenfold faster on HfO₂ by rev-vdW-DF2. It's over 1 s⁻¹ on both by all 3 methods."}}, "run_times": {"about": "Measured hours of all the calculations that this pair draws on, most of which other records share. A card is a GPU.", "programs": ["dft", "dft", "PET-MAD-S 1.6.0", "dft-python", "simple-dftd3 1.7"], "r²SCAN+rVV10": {"core_hours": 3085.69, "card_hours": 0.13}, "rev-vdW-DF2": {"core_hours": 173.39}, "optB88-vdW": {"core_hours": 132.45}, "HSE06-D3(BJ)": {"core_hours": 178.08, "card_hours": 0.1}, "ωB97M-V": {"core_hours": 702.84, "card_hours": 0.23}, "searches, and other runs": {"core_hours": 1089.2, "card_hours": 0.35}}}